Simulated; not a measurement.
{"formula": "NH4PO3", "space_group": "P2_12_12_1", "property": "spin–orbit splittings at the band edges", "method": {"name": "r²SCAN with spin–orbit coupling", "program": "dft", "known_error": "In our tests on 11 semiconductors with no atom heavier than tellurium, r²SCAN's split-off energies were typically 5% under the measured ones (in Carrier and Wei, arXiv:cond-mat/0403409), while its gaps are usually too narrow, and its spin splittings have had only one test against measurement (Sakano et al., arXiv:1205.3005)."}, "notes": ["The bands, and so the gap, were made self-consistent with spin–orbit coupling, with no atom moved.", "Coordinates of k are in the reciprocal axes of the conventional cell.", "The remaining notes are on the crystal's structure and ground state.", "The gap in r²SCAN+rVV10 is typically 20 to 30% too narrow, by our tests."], "structure": {"cell": {"a": 4.222, "b": 6.513, "c": 11.66}, "sites": [["N", "4a", 0.1497, 0.1735, 0.1576], ["H", "4a", 0.0642, 0.1666, 0.0754], ["H", "4a", 0.0268, 0.7133, 0.2852], ["H", "4a", 0.167, 0.7224, 0.6587], ["H", "4a", 0.235, 0.0287, 0.1773], ["P", "4a", 0.0279, 0.3315, 0.5737], ["O", "4a", 0.1168, 0.0394, 0.9214], ["O", "4a", 0.1784, 0.2419, 0.6779], ["O", "4a", 0.2247, 0.6618, 0.9681]], "relaxed_in": "r²SCAN+rVV10", "starting_structure": "a calculated one from the Open Quantum Materials Database"}, "values": {"r²SCAN_gap_without_the_coupling_eV": 6.18, "r²SCAN_gap_with_the_coupling_eV": 6.18, "valence_top_at": "near k = (0, 0.42, 0)", "conduction_bottom_at": "Γ", "valence_spin_splitting_meV": 1, "conduction_spin_splitting_meV": 0, "conduction_spin_splitting_coefficient_α_eV_Å": "under 0.05"}, "ground_state": {"method": "r²SCAN+rVV10", "program": "dft", "energy_above_hull_meV_per_atom": 0, "magnetic_order": "none"}, "notes_on_the_results": {"notes": ["Without the coupling, neither edge is a threefold level that lies clear of the other bands, so no split-off energy is given.", "Spins at the valence edge: the band's two branches lie 1.2 meV apart. The edge lies 0.080 Å⁻¹ from the zone-boundary point k = (0, 0.5, 0), where time reversal makes them meet, and 2.3 meV higher than the band there. That is more than the splitting, so the edge has been moved by something else, and no linear coefficient describes it.", "Spins at the conduction edge: the band's two branches lie within 1 meV of each other. Near Γ they have no splitting that is linear in k, or one with a coefficient under 0.05 eV Å."]}, "run_times": {"this_property": ["r²SCAN single point (36 atoms, 30 k-points): 25 s on 4 vCPUs (Intel Xeon).", "r²SCAN single point (36 atoms, 120 k-points): 16 s on 16 vCPUs (Intel Xeon).", "r²SCAN single point with band energies, 2 runs (36 atoms, 30 k-points): 15 s (bands at 20 k-points) and 20 s (bands at 61 k-points) on 16 vCPUs (Intel Xeon).", "r²SCAN single point with band energies (36 atoms, 30 k-points, bands at 8 k-points): 28 s on 4 vCPUs (Intel Xeon).", "r²SCAN+SOC single point with band energies (36 atoms, 30 k-points, with a search for the band edges over many further k-points): 1.7 min on 16 vCPUs (Intel Xeon).", "Together these used 44 vCPU-minutes."]}}